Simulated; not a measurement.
{"formula": "ZnInGaO4", "space_group": "R3m", "property": "point defect", "of": {"defect": "La on Ga's site"}, "method": {"name": "HSE06 supercell at one k-point, with the atoms relaxed from where r²SCAN left them after a search in PBEsol, and corrected for its size, with r²SCAN's changes of energy in a larger supercell of 175 atoms", "program": "VASP 6.6.1, with our DFT code for the band gap and the permittivities, and pydefect 0.10.1 for the correction", "known_error": "This sort of defect wasn't checked systematically, but donors' levels deeper than 0.1 eV were 0.3 eV from measured ones on average, and anion vacancies' 0.5 eV; it binds localised holes less deeply than our study in r²SCAN, by up to 2 eV in the widest gaps; those tests had no larger supercell and no relaxation in the hybrid. This method failed a later check on impurities of many sorts, though it would have passed without the cases in Ge. It missed 11 of 52 measured levels, and we allowed at most a fifth. With each missed one put at a band edge, it was off by 17% of the gap on average, and a guess of mid-gap by 24%. That leaves out 54 more, which it hadn't settled or hadn't been run for. Of the 33 in hosts other than Ge it missed 2, and was off by 9%, against that guess's 24%."}, "notes": ["Charges from +2 to −2 were calculated, in a supercell of 63 atoms whose images lie 9.9 Å apart. There, at one mean-value k-point, away from Γ, VASP relaxed 21 defect structures with PBEsol, and then, with r²SCAN, the best at each charge that the defect held. A relaxation stops, often at its first step in the second functional, once it is predicted to gain under 4 meV more in the first or 8 meV in the second, and that gain is counted. One that runs out of steps may have up to 50 meV left. The size correction (after Kumagai and Oba) uses a static permittivity of 9.4 to 13.0 by axis.", "An electron that might trap itself beside it wasn't sought.", "The remaining notes are on the crystal's structure and ground state.", "The gap of an oxide of Zn, Cd, In or tetravalent Sn in r²SCAN is often half the real one."], "caution": "Some of these results are doubtful; see the notes after them.", "structure": {"cell": {"a": 3.311, "c": 25.764}, "sites": [["Zn", "3a", 0, 0, 0], ["In", "3a", 0, 0, 0.2157], ["Ga", "3a", 0, 0, 0.4316], ["O", "3a", 0, 0, 0.0977], ["O", "3a", 0, 0, 0.3553], ["O", "3a", 0, 0, 0.5074], ["O", "3a", 0, 0, 0.9235]], "relaxed_in": "r²SCAN", "starting_structure": "a calculated one from the Materials Project"}, "values": {"stable_charges": null, "transition_levels": null}, "ground_state": {"method": "r²SCAN", "program": "our DFT code", "energy_above_hull_meV_per_atom": 22, "magnetic_order": "none"}, "notes_on_the_results": {"notes": ["VASP then relaxed the perfect cell and four of the defect's structures in HSE06, on the same lattice. The perfect cell's atoms moved by up to 0.02 Å, which gained 0.02 eV, and the defect's structures were given the same moves beforehand. The valence-band top is the perfect cell's highest level, moved by r²SCAN's step from its k-point to the true top. The gap of 3.03 eV is HSE06's by our DFT code on r²SCAN's structure, plus the 0.02 eV by which relaxing widened it at the cell's k-point.", "With r²SCAN, VASP also relaxed the states that are stable or nearly so in a larger supercell, of 175 atoms whose images lie 12.8 Å apart, and corrected them likewise. That changed their energies by −0.23 eV at +1 and −0.29 eV at 0. HSE06 wasn't run in that cell, and its energies at those charges are given the same changes.", "Its levels in HSE06 aren't settled, since the study in r²SCAN, with self-interaction taken out, traps a hole on it, and the hybrid binds it less than that study does, and by under 0.6 eV if at all, starting from a structure from that study.", "Counting from the valence-band top, the study from r²SCAN's energies, in HSE06's gap of 3.01 eV on r²SCAN's structure, has (+1/0) at 0.43 eV. That study's energy at a charge of +1 isn't plain r²SCAN's, whose self-interaction tends to spread a carrier. The trapped hole's energy is taken from its orbital, as calculated in the same structure without that carrier.", "These further numbers aren't settled. By HSE06's own states, at +2, +1 and 0, (+1/0) lies 0.20 eV above the valence-band top.", "This defect has settled charges or levels only in r²SCAN, so no other functional confirms them. The defect wasn't calculated in DD-RSH-CAM.", "Across a series of dopants on Ga's site in this crystal, r²SCAN and HSE06 agree on the trend of the levels that both give as values. Among 9 dopants, 36 pairs of those levels have the same charges and lie at least 5% of the gap apart in some functional, and both put 36 of these pairs in the same order. That leaves out any level that one of them doesn't settle, on which they may agree less. On whether a dopant can turn positive, negative, both or neither anywhere in the gap, they agree for 14 of the 14 whose stable charges both give. DD-RSH-CAM has too few of those levels to be compared."]}, "run_times": {"this_property": ["Our DFT code, r²SCAN single point (7 atoms, 121 k-points): 4 s on 4 vCPUs (AMD EPYC).", "Our DFT code, HSE06 single point with band energies (7 atoms, 121 k-points, bands at 3 k-points): 31 s on 16 vCPUs (AMD EPYC).", "Our DFT code, r²SCAN single point with band energies (7 atoms, 432 k-points, bands at 4 k-points): 5 s on 4 vCPUs (AMD EPYC).", "Our DFT code, r²SCAN DFPT Γ-point phonons, permittivity and Born charges with their ground state (7 atoms, 256 k-points, further k-points of its own for the field's response): 15 s on 16 vCPUs (AMD EPYC).", "pydefect, finite-size charge corrections, 30 runs: 1 to 5 s each on 4 vCPUs, summing to 74 s.", "Its runs, timed or not, include those on the perfect crystal, and the semilocal search for the defect's structures."]}}